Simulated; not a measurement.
{"formula": "Ba3LaO4", "space_group": "Pmn2_1", "property": "relaxed structure and formation energy", "method": {"name": "r²SCAN", "program": "dft", "known_error": "On oxides and halides in our tests, it missed measured formation enthalpies by 0.07 eV per atom and volumes by 1% on average. Its competing phases and elements may have used any of our builds. Put on one zero, their energies agreed within 0.13 meV per atom in nine of ten, but about one magnetic run in fifty ended in another state."}, "notes": ["A learned potential took the relaxation's first steps, and DFT finished it. No distortion of lower symmetry was looked for, except any that an order of spins or orbitals brings, so the crystal may be unstable against one.", "A label such as Ba1 counts that element's sites, in the structure's order.", "The formation energy is relative to bcc Ba, double hcp La and O₂ molecules.", "Our list of phases has no other structure of this formula, so none was compared.", "Its gap is called direct or indirect in the zone of the magnetic cell, which is twice as large as the crystal's primitive cell and folds its bands.", "r²SCAN can choose the wrong magnetic order, or give one to a crystal that really has none."], "values": {"formation_energy_eV_per_atom": -2.804, "energy_above_hull_meV_per_atom": 81, "cohesive_energy_eV_per_atom": 5.48, "band_gap_eV": 0.23, "gap_is_direct": false, "least_direct_gap_eV": 0.37, "density_g_per_cm3": 5.28, "volume_Å3_per_atom": 24.16, "magnetic_order": "antiferromagnetic", "kind_of_order_is_decided_in_this_method": true, "net_moment_μB_per_formula_unit": 0.0, "dimensions_of_bonding": 3, "is_polar": true, "nearest_neighbours_Å": {"La–O": 2.31, "Ba–O": 2.63}, "neighbours": {"Ba1": "5 O at 2.63 to 2.70 Å [BaO₅ trigonal bipyramid]", "Ba2": "5 O at 2.68 to 2.90 Å [BaO₅ trigonal bipyramid]", "La": "5 O (4 at 2.31 to 2.51 and 1 at 2.81 Å) [LaO₅ trigonal bipyramid]", "O1": "1 La at 2.34 Å and 4 Ba (1 at 2.67, 1 at 2.69 and 2 at 2.84 Å)", "O2": "2 La at 2.51 and 2.81 Å and 3 Ba (1 at 2.63 and 2 at 2.70 Å)", "O3": "1 La at 2.31 Å and 4 Ba at 2.68 to 2.90 Å"}, "shortest_distances_of_other_pairs_Å": {"Ba–Ba": 3.69, "Ba–La": 3.74}, "lowest_mixture_of_other_formulas": [{"formula": "BaLa2O4", "space_group": "Pnma", "share_of_atoms": 0.438, "formation_energy_eV_per_atom": -3.432, "structure_is_from": "the Materials Project"}, {"formula": "BaO", "space_group": "Fm-3m", "share_of_atoms": 0.375, "formation_energy_eV_per_atom": -2.759, "structure_is_from": "the Materials Project"}, {"formula": "Ba2O", "space_group": "Ibam", "share_of_atoms": 0.188, "formation_energy_eV_per_atom": -1.86, "structure_is_from": "our own calculations"}], "energy_above_that_mixture_meV_per_atom": 81}, "structure": {"cell": {"a": 9.083, "b": 8.005, "c": 5.316}, "sites": [["Ba", "2a", 0, 0.167, 0], ["Ba", "4b", 0.2488, 0.3403, 0.4991], ["La", "2a", 0, 0.833, 0.5061], ["O", "2a", 0, 0.1259, 0.4986], ["O", "2a", 0, 0.839, 0.9773], ["O", "4b", 0.2261, 0.7012, 0.4982]], "relaxed_in": "r²SCAN", "before_relaxation": {"source": "a calculated one from the Alexandria database", "space_group": "Pmn2_1", "cell": {"a": 9.078, "b": 7.815, "c": 5.595}, "sites": [["Ba", "2a", 0, 0.1648, 0], ["Ba", "4b", 0.2468, 0.3381, 0.4989], ["La", "2a", 0, 0.8246, 0.5174], ["O", "2a", 0, 0.1245, 0.4938], ["O", "2a", 0, 0.8321, 0.9389], ["O", "4b", 0.2306, 0.6943, 0.4953]]}}, "notes_on_the_results": {"notes": ["The hull is built from a list of measured and predicted phases of these elements, in the same method. Most of those were relaxed by a learned potential and then loosely by DFT, which in a few left the potential's cell as it was. Unlike the crystal, the competing phases and elements weren't searched for opposed orders of spins that no one atom holds, which could lower some of them.", "Each spin is spread over several atoms or lies between them. The spin density's absolute value adds up to 0.78 μB per formula unit, and the moments within atomic spheres, without their signs, to 0.09. The state that counts as parallel spins has a net moment of 0.96 μB per formula unit.", "A separate calculation of its harmonic phonons, in the same method, gave an imaginary mode. That may mean that the crystal would distort at 0 K, but in a metal or a magnet it can also be only an error of that calculation. These values are for the structure as given. That separate calculation had parallel spins, on the nearly identical structure to which they relax."]}, "run_times": {"relaxation_and_ground_state": ["The learned potential PET-MAD, first guess at the structure, which DFT may not use (16 atoms): 14 s on 4 vCPUs (AMD EPYC).", "r²SCAN single point, 26 runs: from 20 s (16 atoms, 54 k-points, light settings) to 6.7 min (32 atoms, 3×3×3 k-mesh, spin-polarised, light settings) on 4 vCPUs, summing to 56 min.", "r²SCAN single point, 4 runs: from 18 s (16 atoms, 240 k-points) to 3.9 min (32 atoms, 128 k-points, spin-polarised) on 16 vCPUs, summing to 6.6 min.", "r²SCAN relaxation, 5 runs: from 30 s (16 atoms, 108 k-points, 7 steps) to 4.8 min (32 atoms, 135 k-points, spin-polarised, 2 steps) on 16 vCPUs, summing to 12 min.", "r²SCAN single point, 2 runs (32 atoms, spin-polarised): 27 min (135 k-points) and 38 min (128 k-points) on 4 vCPUs (Intel Xeon).", "r²SCAN single point with band energies, 3 runs (32 atoms, 135 k-points, spin-polarised): from 2.4 min (bands at 11 k-points) to 6.7 min (bands at 74 k-points) on 16 vCPUs (Intel Xeon), summing to 15 min.", "Together these used 17 vCPU-hours."]}}